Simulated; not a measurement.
{"formula": "La2Cu2O5", "space_group": "Pbam", "property": "surface energy and band edges", "of": {"face": "(0 1 0)", "termination": "O, with La at 0.77 Å beneath it as cut"}, "method": {"name": "r²SCAN on a slab, with HSE06 for the band edges that are marked so", "program": "dft", "known_error": "Magnets with a gap are untested, and on ten faces of other crystals ionisation energies were on average 0.8 eV too low in r²SCAN and 0.4 eV off in HSE06, and up to 1.7 and 1.1 too low."}, "notes": ["The slab was started in the crystal's magnetic order, and no other was tried at the face.", "The moments are sizes, for each element's outermost atoms, however deep those lie. Each is within a sphere whose radius is about 0.4 of its atom's shortest bond, so a change in that bond at the face changes the value by that alone.", "The cut breaks 28.2 La–O (2.72 to 2.91 Å) and 9.4 Cu–O (2.26 Å) bonds per nm², for the two new faces together.", "The slab's atoms weren't shaken in DFT, so any distortion that orders the orbitals at the face may have been missed. In our tests with a U on six faces whose ions have a choice of orbitals, shaking lowered two surface energies, by 12 and 23%.", "The slab is bare and stoichiometric. A learned potential (PET-OMat) chose its cut and starting positions, from which r²SCAN relaxed it, with its middle held. A reconstruction may have been missed.", "The remaining notes are on the crystal's structure and ground state.", "r²SCAN can choose the wrong magnetic order, or give one to a crystal that really has none."], "caution": "The crystal's structure or ground state is in some doubt; see the notes after the results.", "structure": {"cell": {"a": 5.472, "b": 10.504, "c": 3.883}, "sites": [["La", "4g", 0.193, 0.1382, 0], ["Cu", "4h", 0.2056, 0.3945, 0.5], ["O", "2b", 0, 0, 0.5], ["O", "4g", 0.2135, 0.3964, 0], ["O", "4h", 0.0768, 0.7113, 0.5]], "relaxed_in": "r²SCAN", "starting_structure": "a measured one from the Crystallography Open Database", "slab": {"atoms": 72, "thickness_A": 21.0, "surface_cell": {"a": 5.47, "b": 7.77, "gamma": 90.0}}}, "values": {"surface_energy_J_per_m2": 0.72, "ionisation_energy_eV": 4.46, "electron_affinity_eV": 3.6, "ionisation_energy_hse06_eV": 5.51, "electron_affinity_hse06_eV": 2.43, "gap_at_face_eV": 0.87, "tensile_surface_stress_averaged_over_directions_N_per_m": 0.4, "outer_atoms_move_out_from_slab_middle_A": {"O": -0.11}, "moment_within_spheres_of_topmost_atoms_μB": {"Cu": 0.5}, "their_moment_within_spheres_in_the_crystal_μB": {"Cu": 0.51}}, "ground_state": {"method": "r²SCAN", "program": "dft", "energy_above_hull_meV_per_atom": 13, "magnetic_order": "antiferromagnetic"}, "notes_on_the_results": {"notes": ["The remaining notes are on the crystal's structure and ground state.", "Without a U, the gap in r²SCAN of a compound with moments on an open d shell can be several times too narrow."]}, "run_times": {"this_property": ["The learned potential PET-OMat, first guess at the structure, which DFT may not use (36 atoms): 10 s on 4 vCPUs (AMD EPYC).", "The learned potential PET-OMat, screening and relaxations of candidate slabs, 6 runs: from 4 s (at most 96 atoms) to 6.8 min (at most 200 atoms, 8 faces) on 16 vCPUs (AMD EPYC), summing to 19 min.", "r²SCAN relaxation in a fixed cell, 5 runs (spin-polarised, cell with vacuum): from 2.8 min (36 atoms, 15 k-points, 7 steps) to 1.8 h (108 atoms, 20 k-points, 3 steps) on 16 vCPUs (AMD EPYC), summing to 3.7 h.", "r²SCAN relaxation in a fixed cell, 4 runs (spin-polarised, cell with vacuum): from 44 min (144 atoms, 4 k-points, 10 steps) to 7.7 h (180 atoms, 20 k-points, 6 steps) on 32 vCPUs (AMD EPYC), summing to 14 h.", "r²SCAN single point, 10 runs (spin-polarised): from 28 s (36 atoms, 9 k-points, cell with vacuum) to 11 min (108 atoms, 12 k-points, cell with vacuum) on 16 vCPUs, summing to 46 min.", "r²SCAN single point, 5 runs (spin-polarised, cell with vacuum): from 11 min (108 atoms, 35 k-points) to 2.4 h (216 atoms, 9 k-points) on 32 vCPUs, summing to 3.8 h.", "r²SCAN single point with band energies, 2 runs (spin-polarised): 37 s (36 atoms, 54 k-points, bands at 1 k-point) and 10 min (72 atoms, 24 k-points, bands at 22 k-points, cell with vacuum) on 16 vCPUs.", "r²SCAN single point with band energies (36 atoms, 16 k-points, bands at 1 k-point, spin-polarised): 38 s on 4 vCPUs (AMD EPYC).", "r²SCAN single point with band energies, 2 runs (bands at 14 k-points, spin-polarised, cell with vacuum): 33 min (180 atoms, 12 k-points) and 1.8 h (216 atoms, 9 k-points) on 32 vCPUs.", "HSE06 single point with band energies (36 atoms, 16 k-points, bands at 6 k-points, spin-polarised): 6.0 min on 32 vCPUs (AMD EPYC).", "HSE06 single point (36 atoms, 9 k-points, spin-polarised, cell with vacuum): 2.3 h on 16 vCPUs (AMD EPYC).", "HSE06 single point (108 atoms, 6 k-points, spin-polarised, cell with vacuum): 4.7 h on 32 vCPUs (AMD EPYC).", "HSE06 single point, with its SCF unconverged (108 atoms, 6 k-points, spin-polarised, cell with vacuum): 46 min on 32 vCPUs (Intel Xeon).", "HSE06 single point, out of memory (108 atoms, 6 k-points, spin-polarised, cell with vacuum): 55 s on 16 vCPUs (AMD EPYC).", "Together these used 929 vCPU-hours.", "These runs were for 4 cuts of its faces together."]}}